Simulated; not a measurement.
{"formula": "ZrTiPd14", "space_group": "P4/mmm", "property": "electric field gradients and quadrupole couplings", "method": {"name": "r²SCAN", "program": "our DFT code", "known_error": "In our tests on 74 crystals, 83 quadrupole couplings of various elements lay typically 10% from the measured ones, and within 25% four times in five, though small ones can be far off."}, "notes": ["The gradients are for atoms at rest. Vzz is the tensor's principal value of largest size. A coupling is the size of eQVzz/h, for the isotope's tabulated quadrupole moment Q (Stone, IAEA, INDC(NDS)-0833, 2021). A site's number counts its element's sites in the structure's order."], "caution": "Some of these results are doubtful; see the notes after them.", "structure": {"cell": {"a": 5.57, "c": 7.841}, "sites": [["Zr", "1a", 0, 0, 0], ["Ti", "1c", 0.5, 0.5, 0], ["Pd", "1b", 0, 0, 0.5], ["Pd", "1d", 0.5, 0.5, 0.5], ["Pd", "2e", 0, 0.5, 0.5], ["Pd", "2f", 0, 0.5, 0], ["Pd", "8r", 0.2528, 0.2528, 0.2455]], "relaxed_in": "r²SCAN", "starting_structure": "a calculated one from the Alexandria database"}, "values": {"sites": {"Zr": {"Vzz_1e21_V_per_m2": -1.18, "asymmetry": 0.0, "isotope": "91Zr", "quadrupole_coupling_size_MHz": 5.01, "highest_NQR_line_MHz": 1.5}, "Ti": {"Vzz_1e21_V_per_m2": -1.38, "asymmetry": 0.0, "Vzz_axis": "along c", "isotope": "49Ti", "quadrupole_coupling_size_MHz": 8.23, "highest_NQR_line_MHz": 1.76}, "Pd1": {"Vzz_1e21_V_per_m2": -3.87, "asymmetry": 0.0, "isotope": "105Pd", "quadrupole_coupling_size_MHz": 61.8, "highest_NQR_line_MHz": 18.5}, "Pd2": {"Vzz_1e21_V_per_m2": -4.46, "asymmetry": 0.0, "isotope": "105Pd", "quadrupole_coupling_size_MHz": 71.2, "highest_NQR_line_MHz": 21.4}, "Pd3": {"Vzz_1e21_V_per_m2": -0.77, "asymmetry": 0.75, "isotope": "105Pd", "quadrupole_coupling_size_MHz": 12.3, "highest_NQR_line_MHz": 3.39}, "Pd4": {"Vzz_1e21_V_per_m2": -9.23, "asymmetry": 0.42, "isotope": "105Pd", "quadrupole_coupling_size_MHz": 147, "highest_NQR_line_MHz": 42.8}, "Pd5": {"Vzz_1e21_V_per_m2": -4.9, "asymmetry": 0.45, "isotope": "105Pd", "quadrupole_coupling_size_MHz": 78.2, "highest_NQR_line_MHz": 22.6}}}, "ground_state": {"method": "r²SCAN", "program": "our DFT code", "energy_above_hull_meV_per_atom": 34, "magnetic_order": "none"}, "notes_on_the_results": {"notes": ["The gradient at Pd1, Pd2, Pd3, Pd4 and Pd5 is what is left of large parts that cancel. In our repeats of gradients over 0.3 × 10²¹ V/m² that passed our other checks, our DFT code's and VASP's sizes differed by over a quarter at 3 of 36 sites of Pd and 12 of 55 of Pt.", "At Zr, Pd1, Pd2, Pd3, Pd4 and Pd5, a coarser mesh of k-points may change the gradient by up to a quarter, or by 0.04 × 10²¹ V/m² where it is small."]}, "run_times": {"this_property": ["Our DFT code, r²SCAN single point with electric field gradients (16 atoms, 768 k-points): 29 s on 16 vCPUs (Intel Xeon).", "Our DFT code, r²SCAN single point with electric field gradients (16 atoms, 392 k-points): 53 s on 4 vCPUs (Intel Xeon).", "Together these used 11 vCPU-minutes."]}}